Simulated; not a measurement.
{"formula": "K2Ni(SeO4)2·6H2O", "space_group": "P2_1/c", "property": "electric field gradients and quadrupole couplings", "method": {"name": "r²SCAN+U (U = 2.4 eV on Ni)", "program": "our DFT code", "known_error": "In our tests on 74 crystals, none a known magnet or with a U, 83 quadrupole couplings lay typically 10% from the measured ones, but small ones can be far off, and in four salts with nearly degenerate d orbitals Fe's Mössbauer splittings were mostly 1.6 to 3 times too large."}, "notes": ["The gradients are for atoms at rest. Vzz is the tensor's principal value of largest size. A coupling is the size of eQVzz/h, for the isotope's tabulated quadrupole moment Q (Stone, IAEA, INDC(NDS)-0833, 2021). A site's number counts its element's sites in the structure's order.", "The gradient at Ni is less sure than the known error says. In our repeats of gradients over 0.3 × 10²¹ V/m² that passed our other checks, our DFT code's and VASP's sizes differed by over a quarter at 17 of 48 sites of Ni and 12 of 44 of Ir, against 4% of all others.", "The gradients are those of the magnetic state, whose order, uneven filling of the orbitals or slight distortion can give a site a gradient or an asymmetry that the structure's symmetry forbids. Where it makes a site's atoms differ, the largest is given. An NQR line leaves out the hyperfine field of that order, which would split it.", "Our tests had no ²H. Where water or a CH₃, NH₃ or NH₄ group turns, a measured coupling is an average, and can be far smaller.", "The remaining notes are on the crystal's structure and ground state.", "In our tests on oxides of divalent Mn or Ni, the gap in r²SCAN with a U was mostly too narrow, by up to 1.8 eV.", "r²SCAN+U can choose the wrong magnetic order, or give one to a crystal that really has none."], "caution": "Some of these results are doubtful; see the notes after them.", "structure": {"cell": {"a": 6.252, "b": 12.3, "c": 9.102, "beta": 104.12}, "sites": [["K", "4e", 0.3408, 0.1616, 0.6394], ["Ni", "2a", 0, 0, 0], ["H", "4e", 0.0058, 0.1864, 0.8628], ["H", "4e", 0.0718, 0.5973, 0.7624], ["H", "4e", 0.095, 0.1217, 0.2489], ["H", "4e", 0.3147, 0.082, 0.2103], ["H", "4e", 0.3324, 0.6396, 0.5283], ["H", "4e", 0.3365, 0.5542, 0.401], ["Se", "4e", 0.2761, 0.6329, 0.0859], ["O", "4e", 0.033, 0.675, 0.1055], ["O", "4e", 0.0364, 0.1119, 0.8347], ["O", "4e", 0.1654, 0.1093, 0.1652], ["O", "4e", 0.2499, 0.5667, 0.926], ["O", "4e", 0.2957, 0.5638, 0.4978], ["O", "4e", 0.3928, 0.5517, 0.2267], ["O", "4e", 0.4409, 0.7383, 0.0889]], "relaxed_in": "r²SCAN+U (U = 2.4 eV on Ni)", "starting_structure": "a calculated one from the Materials Project"}, "values": {"sites": {"K": {"Vzz_1e21_V_per_m2": 0.73, "asymmetry": 0.81, "Vzz_axis": "at 80° to its shortest bond (to O)", "isotope": "39K", "quadrupole_coupling_size_MHz": 1.07, "highest_NQR_line_MHz": 0.591}, "Ni": {"Vzz_1e21_V_per_m2": -3.53, "asymmetry": 0.04, "isotope": "61Ni", "quadrupole_coupling_size_MHz": 13.8, "highest_NQR_line_MHz": 6.91}, "H1": {"Vzz_1e21_V_per_m2": 3.29, "asymmetry": 0.1, "isotope": "2H", "quadrupole_coupling_size_MHz": 0.227, "highest_NQR_line_MHz": 0.176}, "H2": {"Vzz_1e21_V_per_m2": 3.02, "asymmetry": 0.11, "isotope": "2H", "quadrupole_coupling_size_MHz": 0.209, "highest_NQR_line_MHz": 0.162}, "H3": {"Vzz_1e21_V_per_m2": 3.45, "asymmetry": 0.11, "isotope": "2H", "quadrupole_coupling_size_MHz": 0.238, "highest_NQR_line_MHz": 0.185}, "H4": {"Vzz_1e21_V_per_m2": 3.34, "asymmetry": 0.11, "isotope": "2H", "quadrupole_coupling_size_MHz": 0.231, "highest_NQR_line_MHz": 0.179}, "H5": {"Vzz_1e21_V_per_m2": 3.21, "asymmetry": 0.13, "isotope": "2H", "quadrupole_coupling_size_MHz": 0.222, "highest_NQR_line_MHz": 0.173}, "H6": {"Vzz_1e21_V_per_m2": 3.3, "asymmetry": 0.13, "isotope": "2H", "quadrupole_coupling_size_MHz": 0.228, "highest_NQR_line_MHz": 0.178}, "Se": {"Vzz_1e21_V_per_m2": -1.56, "asymmetry": 0.75}, "O1": {"Vzz_1e21_V_per_m2": 17.0, "asymmetry": 0.07, "isotope": "17O", "quadrupole_coupling_size_MHz": 10.5, "highest_NQR_line_MHz": 3.15}, "O2": {"Vzz_1e21_V_per_m2": -11.7, "asymmetry": 0.82, "isotope": "17O", "quadrupole_coupling_size_MHz": 7.24, "highest_NQR_line_MHz": 1.97}, "O3": {"Vzz_1e21_V_per_m2": -12.5, "asymmetry": 0.81, "isotope": "17O", "quadrupole_coupling_size_MHz": 7.72, "highest_NQR_line_MHz": 2.11}, "O4": {"Vzz_1e21_V_per_m2": 17.2, "asymmetry": 0.06, "isotope": "17O", "quadrupole_coupling_size_MHz": 10.6, "highest_NQR_line_MHz": 3.19}, "O5": {"Vzz_1e21_V_per_m2": -13.1, "asymmetry": 0.66, "isotope": "17O", "quadrupole_coupling_size_MHz": 8.08, "highest_NQR_line_MHz": 2.26}, "O6": {"Vzz_1e21_V_per_m2": 17.0, "asymmetry": 0.06, "isotope": "17O", "quadrupole_coupling_size_MHz": 10.5, "highest_NQR_line_MHz": 3.16}, "O7": {"Vzz_1e21_V_per_m2": 16.8, "asymmetry": 0.07, "isotope": "17O", "quadrupole_coupling_size_MHz": 10.4, "highest_NQR_line_MHz": 3.11}}}, "ground_state": {"method": "r²SCAN+U", "program": "our DFT code", "energy_above_hull_meV_per_atom": 0, "magnetic_order": "ferromagnetic", "kind_of_order_is_decided_in_this_method": false}, "notes_on_the_results": {"notes": ["Where the asymmetry is near 1, Vzz's sign and axis say little.", "The remaining notes are on the crystal's structure and ground state.", "The magnetic order is undecided, since the lowest states are too close to rank with confidence."]}, "run_times": {"this_property": ["Our DFT code, r²SCAN+U single point with electric field gradients (62 atoms, 63 k-points, spin-polarised): 81 s on 16 vCPUs (AMD EPYC)."]}}